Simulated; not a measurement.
{"formula": "C12H9BrClN3O4", "space_group": "P-1", "property": "spin–orbit splittings at the band edges", "method": {"name": "r²SCAN with spin–orbit coupling", "program": "dft", "known_error": "In our tests on 11 semiconductors with no atom heavier than tellurium, r²SCAN's split-off energies were typically 5% under the measured ones (in Carrier and Wei, arXiv:cond-mat/0403409), while its gaps are usually too narrow, and its spin splittings have had only one test against measurement (Sakano et al., arXiv:1205.3005)."}, "notes": ["The bands, and so the gap, were made self-consistent with spin–orbit coupling, with no atom moved.", "The crystal has an inversion, which with time reversal keeps every level twofold, so no band's spins are split.", "Coordinates of k are in the reciprocal axes of the conventional cell.", "The remaining notes are on the crystal's structure and ground state.", "In a crystal of molecules, the gap in r²SCAN+rVV10 was typically 35 to 45% narrower than by G₀W₀ in our tests."], "values": {"r²SCAN_gap_without_the_coupling_eV": 2.12, "r²SCAN_gap_with_the_coupling_eV": 2.12, "valence_top_at": "near k = (0.42, 0.33, −0.67)", "conduction_bottom_at": "near k = (0.49, 0.02, −0.52)", "valence_spin_splitting_meV": 0, "valence_spin_splitting_coefficient_α_eV_Å": 0, "conduction_spin_splitting_meV": 0, "conduction_spin_splitting_coefficient_α_eV_Å": 0}, "structure": {"cell": {"a": 6.141, "b": 10.003, "c": 11.375, "alpha": 98.09, "beta": 105, "gamma": 94.47}, "sites": [["C", "2i", 0.037, 0.3686, 0.3419], ["C", "2i", 0.0588, 0.1012, 0.8411], ["C", "2i", 0.1061, 0.23, 0.9118], ["C", "2i", 0.1406, 0.7022, 0.6245], ["C", "2i", 0.1739, 0.0601, 0.7549], ["C", "2i", 0.213, 0.6505, 0.8605], ["C", "2i", 0.2724, 0.3204, 0.8937], ["C", "2i", 0.3376, 0.1528, 0.738], ["C", "2i", 0.3464, 0.7462, 0.7084], ["C", "2i", 0.3828, 0.7226, 0.8302], ["C", "2i", 0.387, 0.2851, 0.8048], ["C", "2i", 0.4559, 0.6071, 0.2232], ["H", "2i", 0.0156, 0.2575, 0.9796], ["H", "2i", 0.1112, 0.4523, 0.197], ["H", "2i", 0.1335, 0.9589, 0.7015], ["H", "2i", 0.2273, 0.6258, 0.9519], ["H", "2i", 0.2837, 0.3928, 0.5052], ["H", "2i", 0.3139, 0.4203, 0.9503], ["H", "2i", 0.3556, 0.4675, 0.3854], ["H", "2i", 0.4798, 0.8011, 0.6816], ["H", "2i", 0.4586, 0.2386, 0.102], ["O", "2i", 0.1387, 0.1131, 0.1973], ["O", "2i", 0.2306, 0.956, 0.0736], ["O", "2i", 0.2828, 0.5529, 0.1387], ["O", "2i", 0.4819, 0.4221, 0.6706], ["N", "2i", 0.0127, 0.6045, 0.7754], ["N", "2i", 0.1157, 0.9958, 0.1421], ["N", "2i", 0.2437, 0.4079, 0.4158], ["Br", "2i", 0.0805, 0.7415, 0.4633], ["Cl", "2i", 0.4814, 0.1007, 0.6308]], "relaxed_in": "r²SCAN+rVV10", "starting_structure": "a measured one from the Crystallography Open Database"}, "ground_state": {"method": "r²SCAN+rVV10", "program": "dft", "energy_above_hull_meV_per_atom": 363, "magnetic_order": "none"}, "notes_on_the_results": {"notes": ["Without the coupling, neither edge is a threefold level that lies clear of the other bands, so no split-off energy is given.", "The remaining notes are on the crystal's structure and ground state.", "Its volume ends 6% smaller than in the measured structure from which it began. The calculation leaves out thermal and zero-point expansion."]}, "run_times": {"this_property": ["r²SCAN single point, 2 runs (60 atoms): 12 s (16 k-points) and 24 s (72 k-points) on 16 vCPUs.", "r²SCAN single point with band energies, 2 runs (60 atoms, 16 k-points): 19 s (bands at 39 k-points) and 90 s (bands at 87 k-points) on 16 vCPUs (Intel Xeon).", "r²SCAN+SOC single point with band energies (60 atoms, 16 k-points, with a search for the band edges over many further k-points): 62 s on 16 vCPUs (Intel Xeon).", "Together these used 55 vCPU-minutes."]}}